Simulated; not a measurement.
{"formula": "YMg2Cu3", "space_group": "P6_3/mmc", "property": "optical response and colour of a metal", "method": {"name": "r²SCAN", "program": "dft", "known_error": "In our tests on 21 metals, its reflectance near 633 nm missed the measured one by 4 percentage points in the median, but by 19 to 28 in copper, TiN and AuAl₂, and in an earlier test by 38 in VN."}, "notes": ["The spectrum is that of independent particles, without local fields or spin–orbit coupling. The free electrons' damping isn't calculated, but taken as 0.1 eV. The transitions between bands are smeared by 0.1 eV, and their lifetimes, which would smooth peaks and dips, are left out.", "A reflectance is a flat surface's at normal incidence, and the colour is that of its mirror reflection in daylight. They and ε are means over polarisations. The film is free-standing and has that mean ε, and the sunlight is AM1.5G. The sphere is far smaller than the wavelength, and a value for a range is a mean over photon energy. The dip is the lowest clear local minimum from 390 to 750 nm, and its place is only rough.", "r²SCAN puts the filled d bands of Cu too high, so any transitions from them begin too low, in a true metal by some tenths of an eV.", "The lowest plasmon is taken as the first energy at which ε₁ rises through zero with an ε₂ under 2, or under 5 if that zero is sharp. The strongest peak of energy loss can lie far higher. Over 8 eV ε₁ often grazes zero, so the plasmon can be many eV wide, and another zero could have counted. Its energy hasn't been tested against measurement."], "values": {"unscreened_plasma_energy_of_free_electrons_eV": 4.73, "least_unscreened_plasma_energy_over_polarisations_eV": 4.29, "polarisation_of_plasmon_and_onset": "along c", "lowest_plasmon_eV": 11.72, "interband_onset_eV": null, "reflectance_percent": {"450 nm": 48, "550 nm": 59, "633 nm": 72, "650 nm": 73}, "permittivity_at_633_nm": {"ε1": -13, "ε2": 10}, "dip_in_reflectance": {"wavelength_nm": 480, "reflectance_percent": 47}, "interband_ε2": {"0.5 eV": 106, "0.75 eV": 51, "1 eV": 35, "1.25 eV": 30, "1.5 eV": 22, "2 eV": 9.2, "3 eV": 10, "5 eV": 4.3}, "plasmonic_quality_−ε1/ε2_at_633_nm": 1.2, "colour_CIELAB": {"L*": 82, "a*": 6, "b*": 12, "C*": 13}, "sunlight_absorbed_by_an_opaque_piece_percent": 31, "daylight_through_a_10_nm_film_percent": 41, "width_of_hyperbolic_range_eV": 0.0, "absorption_of_a_small_sphere_in_water_um2_per_um3": {"400 to 700 nm": 24, "700 to 1350 nm": 3.9}, "mean_interband_ε2_from_800_to_2500_nm": 44}, "structure": {"cell": {"a": 4.481, "c": 12.132}, "sites": [["Y", "2b", 0, 0, 0.25], ["Mg", "4f", "1/3", "2/3", 0.0713], ["Cu", "2a", 0, 0, 0], ["Cu", "4f", "1/3", "2/3", 0.6444]], "relaxed_in": "r²SCAN", "starting_structure": "a calculated one from the Alexandria database"}, "ground_state": {"method": "r²SCAN", "program": "dft", "energy_above_hull_meV_per_atom": 64, "magnetic_order": "none"}, "notes_on_the_results": {"notes": ["The free electrons' plasma energy is 4.73 eV (4.3 across c and 5.5 along c). The plasmon is given for light polarised along c, where the crystal conducts best. With the transitions between bands, the lowest plasmon lies at 11.72 eV, where that polarisation's ε₁ rises through zero and ε₂, with the free electrons' part, is 0.64.", "Up to 8 eV, the mean ε₂ of the transitions between bands has a local peak of 12 at 3.2 eV. For light polarised along c, the ε₂ of the transitions between bands is already over 1 at 0.3 eV, the lowest energy that is looked at, so no onset is given. A clear window, in which it stays under 1 just above the plasmon, is looked for only where the plasmon lies under 5 eV.", "At 633 nm, by axis, ε is −9.8 + 9.3i across c and −18 + 12i along c. Depending on the polarisation, it reflects 68% across c and 79% along c, a contrast of 11 points.", "The absorption of a small sphere of it in water has no strong, clear peak between 0.5 and 5 eV, but rises to 119 μm² per μm³ by 5 eV. The sphere's plasmon needs ε₁ near −3.5 and a small ε₂.", "From 2.58 eV to 3.09 eV, ε₁ is negative for one polarisation and positive for another. But to count as hyperbolic it has to be larger in size than ε₂ in both, and no such range is 0.05 eV wide. Within that stretch it comes nearest at 2.84 eV, where ε is 1.1 + 11i across c and −6.8 + 6.8i along c."]}, "run_times": {"this_property": ["r²SCAN single point with independent-particle optics (12 atoms, 400 k-points, 163 bands, k·p interpolation between the k-points): 2.5 min on 4 vCPUs (Intel Xeon)."]}}